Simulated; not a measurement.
{"subject": "A step of wet etching: the Si–N bond of Si(OH)₃–NHSiH₃, attacked in water by HF, with no further water molecules", "context": "The cluster is a free molecule that stands for one site of silicon nitride, with no lattice to hold it. The etchant is met in dilute HF. Clusters and etchants are crossed systematically, so this needn't be a workable etch, and one step's rate isn't a film's etch rate.", "cluster_smiles": "O[Si:1](O)(O)[NH:2][SiH3]", "etchant_smiles": "[FH:3]", "numbered_atoms": "1 is the centre, 2 leaves it, and 3 or an atom like it attacks. Protons on N, O, S and halogens are free to move, so the names are of the starting forms.", "total_charge": 0, "method": {"search": "A learned potential (OrbMol-v2), with a correction for the solvent that we fitted to DFT, searched at random for the complexes, intermediates and saddles, with protons passing directly or by way of the other molecules. It kept only paths on which the named etchant breaks the named bond, though a water may bind the centre too, and which leave the cluster's other bonds whole. So an attack by another of the molecules, on another bond or on a capping group may be faster. Most of that search ran on a quicker network that we taught to copy the potential, which then refined the lowest. All structures are closed shells, so no path by way of radicals, or of the solid's own electrons and holes, was searched.", "structures_and_vibrations": "B3LYP-D4 in PySCF, in a C-PCM continuum of water with SMD's radii (but at least 2 Å for metals), then converged the lowest candidates, followed each saddle downhill to both its ends by relaxations in short steps, and gave the vibrations, by differences of its forces. Its basis is def2-SVP on H to F, and def2-TZVP on heavier atoms without the main groups' f functions, with diffuse functions on N, chalcogens and halogens. Every structure, vibration and energy here is from DFT or beyond. ", "energies": "Final energies are single points by PySCF, in the def2-TZVPD basis with density fitting, in SMD's continuum of water at 25 °C, with SMD18's radii for Br and I and at least 2 Å for each metal. Elements past Kr have def2's scalar-relativistic core potentials, and there is no other relativity, no spin–orbit coupling and no counterpoise correction. The second continuum is C-PCM, with 1.2 times the van der Waals radii (1.32 Å for H, and at least 2.4 Å for metals) and no surface tensions. The values in a vacuum are on the same structures. There most ions with two or more negative charges don't bind their last electrons, which only the basis holds in. CCSD(T) is a composite estimate of its basis limit in a vacuum, with ωB97M-V's solvation energy added: Hartree–Fock in quadruple zeta, MP2's correlation extrapolated from triple and quadruple zeta (both by PySCF), and Psi4's DLPNO-CCSD(T) less its local MP2 in triple zeta, with its normal cut-offs, but for a tight one on pairs and looser ones on triples. The bases are jun-cc-pV(n+d)Z for H, B to F and Al to Cl, cc-pwCVnZ for the d block, and aug-cc-pwCVnZ less its highest diffuse shell for the heavier p block, with core potentials from Cu on. The d block's outer cores and the heavier p block's d shells are correlated, and other cores are frozen. On 14 small reactions of ours, the local approximation was 0.014 eV (0.6% of their mean size) from canonical CCSD(T) on average, and at most 0.04 eV (3%), and bound every complex a little too weakly.", "charges_and_bond_orders": "Charges, Wiberg's bond orders (both in intrinsic atomic orbitals) and frontier levels are ωB97M-V's in SMD. Atoms are numbered by their lines in that point's own structure, and angles are in degrees.", "free_energies": "A free energy adds to each method's energy the zero-point and thermal terms of a rigid rotor and harmonic oscillator, with Grimme's free-rotor entropy for soft modes, at 1 mol/L. Each state is the lowest arrangement that was found for it, with no symmetry number or entropy of conformers, so values are for one bond. Changes of conformer and of hydrogen bonds, the moves of protons away from an intermediate's centre or within the reactants' and products' complexes, and a metal's uptake of water are all taken to be fast.", "barriers_and_rates": "The barrier is the largest rise in free energy along the path, from the separate reactants, their complex, or any intermediate that is reached before that rise's top. B3LYP-D4, with estimated thermal terms, judges which minima off the path are so reached. But where such a minimum seemed deep enough to raise the barrier, and its way in lay within about 30 kJ/mol of that top, ωB97M-V at 25 °C settles it for all methods. Every method's barrier is along the path that is lowest by ωB97M-V, which needn't be its own lowest. Rates are Eyring's, with no tunnelling or recrossing. The continuum is that of pure water at 25 °C at every temperature, which is a rough stand-in for a hot or concentrated bath, and its own entropy is counted in the energy. Bringing molecules together costs a gas's entropy here, so a barrier from the separate reactants probably grows too fast with temperature, by roughly 15 kJ/mol in 100 K, and these rates give no reliable activation energy."}, "known_errors": "These calculations missed their check against measurements, in every method. On 31 measured rates of molecules in water, ωB97M-V's barriers are 13 kJ/mol (17%) off on average, which is over a hundredfold in rate. It orders 49 of 53 clearly different pairs of molecules' rates rightly, but its differences are about as far off as the measured ones are large. Against 19 etch rates of Si, Ge and their compounds, each taken as one site's barrier, it's 27 kJ/mol (30%) off, and orders only 16 of 21 clear pairs rightly, so it doesn't predict selectivities. Its 22 activation energies are 30 kJ/mol (51%) too low on average. No molecule tested an oxidation, fluoride's attack on Si, or any bond of Si or Ge but Si–O, and nothing tested HfO₂, ZrO₂, a low-k film or any III–V compound but AlN. For Si–N bonds, ωB97M-V's barriers are 38 kJ/mol (40%) too low on average against six etch rates of silicon nitride, and they wrongly make it faster than silica in dilute HF. In our own tests, three new searches in place of the one, with an earlier and less thorough way of following them up, moved 102 barriers by 4 kJ/mol (6%) on average, 13 of them by over 10, and by at most 26. Converging and vibrating the structures again in a triple-zeta basis on every atom moved 21 smaller cases' barriers by 1.2 kJ/mol (1.4%) on average, and by at most 4. The forces leave out the grid's response. Adding it, on a finer grid, moved 34 structures' free energies by 0.3 kJ/mol on average (0.4% of a typical barrier), and by at most 3.", "separate_reactants": {"about": "The zero of every level is the cluster alone at 1 mol/L, and the etchant together with its waters at 1 mol/L, each in the continuum.", "cluster": {"centre": "Si2", "centre's_charge": 1.91, "centre's_neighbours": [{"atoms": "Si2–N5", "group": "NH(Si), which leaves", "length_ang": 1.702, "bond_order": 0.78, "charge": -1.22, "hydrogen_bonds_accepted": 0}, {"atoms": "Si2–O1", "group": "OH", "length_ang": 1.643, "bond_order": 0.74, "charge": -0.91, "hydrogen_bonds_accepted": 0, "angle_from_the_leaving_atom": 114}, {"atoms": "Si2–O3", "group": "OH", "length_ang": 1.643, "bond_order": 0.74, "charge": -0.91, "hydrogen_bonds_accepted": 0, "angle_from_the_leaving_atom": 103}, {"atoms": "Si2–O4", "group": "OH", "length_ang": 1.643, "bond_order": 0.74, "charge": -0.91, "hydrogen_bonds_accepted": 0, "angle_from_the_leaving_atom": 115}], "highest_filled_eV": -9.897, "lowest_empty_eV": 0.642}, "etchant_with_its_waters": {"molecules": "HF", "highest_filled_eV": -14.328}}, "mechanism": "associative: the centre takes a new group, and the bond breaks afterwards", "lowest_path_found": [{"point": "the reactants' complex", "molecules": "Si₂H₇NO₃ + HF", "free_energy_at_25_C_kJ_per_mol": {"ωB97M-V": 5.8, "PBE0-D3(BJ)": 2.2, "r²SCAN-D4": 1.4, "LC-ωPBE-D3(BJ)": 5.1, "CCSD(T)": 7.4, "ωB97M-V in C-PCM": 3.9}, "energy_without_thermal_terms_by_ωB97M-V_kJ_per_mol": -29.1, "centre": "Si2", "centre's_charge": 1.92, "centre's_neighbours": [{"atoms": "Si2–N5", "group": "NH(Si), which leaves", "length_ang": 1.696, "bond_order": 0.8, "charge": -1.21, "hydrogen_bonds_accepted": 0}, {"atoms": "Si2–O1", "group": "OH", "length_ang": 1.661, "bond_order": 0.68, "charge": -0.85, "hydrogen_bonds_accepted": 1, "angle_from_the_leaving_atom": 114}, {"atoms": "Si2–O3", "group": "OH", "length_ang": 1.637, "bond_order": 0.76, "charge": -0.91, "hydrogen_bonds_accepted": 0, "angle_from_the_leaving_atom": 115}, {"atoms": "Si2–O4", "group": "OH", "length_ang": 1.636, "bond_order": 0.75, "charge": -0.91, "hydrogen_bonds_accepted": 0, "angle_from_the_leaving_atom": 104}]}, {"point": "saddle 1", "what": "Between the two ends of its descents, Si2–F7 forms and H15 moves from F7 to N5.", "unstable_mode_per_cm": "151i", "that_mode_mostly_changes": ["Si2–F7"], "free_energy_at_25_C_kJ_per_mol": {"ωB97M-V": 50.2, "PBE0-D3(BJ)": 50.6, "r²SCAN-D4": 44.7, "LC-ωPBE-D3(BJ)": 49.3, "CCSD(T)": 60.3, "ωB97M-V in C-PCM": 53.7}, "energy_without_thermal_terms_by_ωB97M-V_kJ_per_mol": 3.4, "centre": "Si2", "centre's_charge": 1.93, "centre's_neighbours": [{"atoms": "Si2–N5", "group": "NH₂(Si), which leaves", "length_ang": 1.837, "bond_order": 0.53, "charge": -0.97, "hydrogen_bonds_accepted": 0}, {"atoms": "Si2–O1", "group": "OH", "length_ang": 1.634, "bond_order": 0.75, "charge": -0.91, "hydrogen_bonds_accepted": 0, "angle_from_the_leaving_atom": 104}, {"atoms": "Si2–O3", "group": "OH", "length_ang": 1.628, "bond_order": 0.79, "charge": -0.91, "hydrogen_bonds_accepted": 0, "angle_from_the_leaving_atom": 110}, {"atoms": "Si2–O4", "group": "OH", "length_ang": 1.626, "bond_order": 0.78, "charge": -0.91, "hydrogen_bonds_accepted": 0, "angle_from_the_leaving_atom": 110}, {"atoms": "Si2–F7", "group": "F", "length_ang": 2.435, "bond_order": 0.13, "charge": -0.8, "hydrogen_bonds_accepted": 0, "angle_from_the_leaving_atom": 72}]}, {"point": "intermediate 1", "what": "an adduct", "molecules": "Si₂H₈NO₃F", "free_energy_at_25_C_kJ_per_mol": {"ωB97M-V": -41.3, "PBE0-D3(BJ)": -37.5, "r²SCAN-D4": -45.6, "LC-ωPBE-D3(BJ)": -40.3, "CCSD(T)": -37.3, "ωB97M-V in C-PCM": -38.5}, "energy_without_thermal_terms_by_ωB97M-V_kJ_per_mol": -97.4, "centre": "Si2", "centre's_charge": 1.91, "centre's_neighbours": [{"atoms": "Si2–N5", "group": "NH₂(Si), which leaves", "length_ang": 1.982, "bond_order": 0.4, "charge": -0.94, "hydrogen_bonds_accepted": 0}, {"atoms": "Si2–O1", "group": "OH", "length_ang": 1.668, "bond_order": 0.7, "charge": -0.92, "hydrogen_bonds_accepted": 0, "angle_from_the_leaving_atom": 86}, {"atoms": "Si2–O3", "group": "OH", "length_ang": 1.669, "bond_order": 0.69, "charge": -0.91, "hydrogen_bonds_accepted": 0, "angle_from_the_leaving_atom": 86}, {"atoms": "Si2–O4", "group": "OH", "length_ang": 1.668, "bond_order": 0.71, "charge": -0.93, "hydrogen_bonds_accepted": 0, "angle_from_the_leaving_atom": 87}, {"atoms": "Si2–F7", "group": "F", "length_ang": 1.706, "bond_order": 0.52, "charge": -0.64, "hydrogen_bonds_accepted": 0, "angle_from_the_leaving_atom": 179}]}, {"point": "saddle 2", "what": "Between the two ends of its descents, Si2–N5 breaks.", "unstable_mode_per_cm": "130i", "that_mode_mostly_changes": ["Si2–N5"], "free_energy_at_25_C_kJ_per_mol": {"ωB97M-V": -30.8, "PBE0-D3(BJ)": -25.5, "r²SCAN-D4": -35.4, "LC-ωPBE-D3(BJ)": -24.1, "CCSD(T)": -26.4, "ωB97M-V in C-PCM": -30.3}, "energy_without_thermal_terms_by_ωB97M-V_kJ_per_mol": -71.0, "centre": "Si2", "centre's_charge": 1.99, "centre's_neighbours": [{"atoms": "Si2–N5", "group": "NH₂(Si), which leaves", "length_ang": 2.73, "bond_order": 0.11, "charge": -1.01, "hydrogen_bonds_accepted": 0}, {"atoms": "Si2–O1", "group": "OH", "length_ang": 1.63, "bond_order": 0.76, "charge": -0.91, "hydrogen_bonds_accepted": 0, "angle_from_the_leaving_atom": 80}, {"atoms": "Si2–O3", "group": "OH", "length_ang": 1.636, "bond_order": 0.75, "charge": -0.91, "hydrogen_bonds_accepted": 0, "angle_from_the_leaving_atom": 76}, {"atoms": "Si2–O4", "group": "OH", "length_ang": 1.633, "bond_order": 0.74, "charge": -0.91, "hydrogen_bonds_accepted": 0, "angle_from_the_leaving_atom": 78}, {"atoms": "Si2–F7", "group": "F", "length_ang": 1.631, "bond_order": 0.59, "charge": -0.6, "hydrogen_bonds_accepted": 0, "angle_from_the_leaving_atom": 178}]}, {"point": "the products' complex", "molecules": "SiH₃O₃F + SiH₅N", "free_energy_at_25_C_kJ_per_mol": {"ωB97M-V": -57.2, "PBE0-D3(BJ)": -60.5, "r²SCAN-D4": -68.5, "LC-ωPBE-D3(BJ)": -55.0, "CCSD(T)": -56.3, "ωB97M-V in C-PCM": -58.3}, "energy_without_thermal_terms_by_ωB97M-V_kJ_per_mol": -93.2, "centre": "Si2", "centre's_charge": 2.0, "centre's_neighbours": [{"atoms": "Si2–N5", "group": "NH₂(Si), which leaves", "length_ang": 3.734, "bond_order": 0, "charge": -0.99, "hydrogen_bonds_accepted": 1}, {"atoms": "Si2–O1", "group": "OH", "length_ang": 1.627, "bond_order": 0.76, "charge": -0.92, "hydrogen_bonds_accepted": 0}, {"atoms": "Si2–O3", "group": "OH", "length_ang": 1.61, "bond_order": 0.82, "charge": -0.94, "hydrogen_bonds_accepted": 0}, {"atoms": "Si2–O4", "group": "OH", "length_ang": 1.627, "bond_order": 0.76, "charge": -0.91, "hydrogen_bonds_accepted": 0}, {"atoms": "Si2–F7", "group": "F", "length_ang": 1.613, "bond_order": 0.62, "charge": -0.59, "hydrogen_bonds_accepted": 0}]}], "barrier": {"at_25_C_kJ_per_mol": {"ωB97M-V": 50.2, "PBE0-D3(BJ)": 50.6, "r²SCAN-D4": 44.7, "LC-ωPBE-D3(BJ)": 49.3, "CCSD(T)": 60.3, "ωB97M-V in C-PCM": 53.7}, "range_over_the_methods_kJ_per_mol": 15.6, "that_range_as_percent_of_ωB97M-V's_barrier": 31, "by_ωB97M-V_it_runs": "from the separate reactants to saddle 1", "its_parts_by_ωB97M-V_kJ_per_mol": {"energy_in_a_vacuum": 30.8, "the_continuum": -27.4, "zero_point_energy": 15.3, "thermal_enthalpy": -4.3, "minus_T_times_entropy": 35.8}, "the_same_rise_by_the_structures'_B3LYP-D4_kJ_per_mol": 50.2}, "rates": [{"celsius": 25, "barrier_by_ωB97M-V_kJ_per_mol": 50.2, "log10_of_the_rate_per_second_with_1_mol_per_L_of_etchant": {"ωB97M-V": 4.0, "PBE0-D3(BJ)": 3.9, "r²SCAN-D4": 5.0, "LC-ωPBE-D3(BJ)": 4.2, "CCSD(T)": 2.2, "ωB97M-V in C-PCM": 3.4}, "log10_of_the_dilute_rate_constant_from_the_separate_reactants_by_ωB97M-V_L_per_mol_s": 4.0}, {"celsius": 80, "barrier_by_ωB97M-V_kJ_per_mol": 56.9, "log10_of_the_rate_per_second_with_1_mol_per_L_of_etchant": {"ωB97M-V": 4.4, "PBE0-D3(BJ)": 4.4, "r²SCAN-D4": 5.3, "LC-ωPBE-D3(BJ)": 4.6, "CCSD(T)": 3.0, "ωB97M-V in C-PCM": 3.9}}], "net_reaction": {"about": "That bond's reaction with the neutral reagent, between separate molecules in the continuum with no explicit water, each at 1 mol/L but for water, which is pure. Against eight measured equilibria, ωB97M-V's net reactions are 28 kJ/mol (109%) too favourable for the four in which HF replaces a borate's OH, and 6 (47%) off on average for the rest. Against the NBS tables (Wagman et al., J. Phys. Chem. Ref. Data 11, Suppl. 2, 1982), ωB97M-V in SMD hydrates a lone HF 14 kJ/mol (43%) too weakly, and a water 4 kJ/mol (16%) too strongly, which by itself makes the side with HF too high.", "smiles": "F + O[Si](O)(O)N[SiH3] >> N[SiH3] + O[Si](O)(O)F", "free_energy_at_25_C_kJ_per_mol": {"ωB97M-V": -71.6, "PBE0-D3(BJ)": -68.0, "r²SCAN-D4": -76.7, "LC-ωPBE-D3(BJ)": -66.6, "CCSD(T)": -71.5, "ωB97M-V in C-PCM": -73.3}, "energy_without_thermal_terms_by_ωB97M-V_kJ_per_mol": -62.4}, "starts_in_the_search": 13786, "series": ["Si–NHSiH₃, with NH₂ or OH on the centre, in which what changes is the number of OH groups on the centre", "Si–NHSiH₃, with OH or F on the centre, in which what changes is the number of F groups on the centre", "Si(OH)–NHSiH₃, with OH or NHSiH₃ on the centre, in which what changes is the number of NHSiH₃ groups on the centre", "Si(OH)₃ bound to N, in which what changes is the group that leaves", "Si(OH)₃ bound to SiH₃ through a bridge, in which what changes is the bridge", "Si(OH)₃–NHSiH₃ with each etchant"], "structures_ang": {"the separate cluster": ["O 0.000 -0.064 -2.437", "Si -0.489 0.270 -0.905", "O 0.130 1.678 -0.326", "O -2.114 0.338 -1.137", "N 0.019 -0.865 0.258", "Si 0.918 -0.615 1.723", "H 0.947 -0.204 -2.588", "H -0.049 2.507 -0.793", "H -2.675 0.465 -0.358", "H -0.240 -1.836 0.075", "H 2.266 -0.049 1.460", "H 1.068 -1.937 2.377", "H 0.219 0.311 2.650"], "the reactants' complex": ["O 1.019 0.309 -1.532", "Si 0.408 0.434 0.007", "O 0.430 2.063 0.158", "O 1.349 -0.353 1.092", "N -1.112 -0.292 0.199", "Si -1.596 -1.599 1.241", "F 1.758 2.116 -3.101", "H 1.060 -0.566 -1.950", "H 0.051 2.457 0.958", "H 2.290 -0.137 1.165", "H -1.863 0.097 -0.374", "H -0.798 -2.824 0.984", "H -3.025 -1.874 0.960", "H -1.439 -1.251 2.676", "H 1.468 1.421 -2.483"], "saddle 1": ["O 2.090 -0.089 0.499", "Si 0.697 0.761 0.411", "O 1.057 2.188 -0.284", "O 0.136 0.647 1.933", "N -0.370 -0.224 -0.714", "Si -0.718 -1.985 -0.348", "F -1.472 1.861 0.289", "H 2.712 -0.073 -0.242", "H 0.250 2.730 -0.376", "H -0.732 1.090 1.993", "H -0.020 -0.138 -1.681", "H -1.751 -2.403 -1.313", "H 0.554 -2.704 -0.536", "H -1.195 -2.019 1.046", "H -1.239 0.359 -0.676"], "intermediate 1": ["O 1.131 -1.030 -1.017", "Si 0.778 0.528 -0.536", "O 0.808 0.932 1.082", "O 0.088 1.577 -1.634", "N -1.059 -0.131 -0.186", "Si -1.309 -1.137 1.294", "F 2.363 1.093 -0.817", "H 2.050 -1.163 -1.291", "H 1.642 1.315 1.390", "H 0.724 2.143 -2.095", "H -1.364 -0.640 -1.024", "H -1.615 -0.218 2.406", "H -2.464 -2.025 1.027", "H -0.098 -1.937 1.545", "H -1.674 0.690 -0.143"], "saddle 2": ["O -1.290 1.420 -1.436", "Si -1.288 0.894 0.107", "O -1.758 -0.652 0.365", "O -0.019 1.406 0.997", "N 0.757 -0.591 -0.925", "Si 1.810 -1.089 0.380", "F -2.544 1.755 0.690", "H -0.645 1.031 -2.043", "H -2.649 -0.780 0.727", "H -0.205 1.744 1.887", "H 1.250 -0.099 -1.674", "H 2.679 0.055 0.735", "H 0.991 -1.509 1.539", "H 2.685 -2.236 0.008", "H 0.226 -1.350 -1.358"], "the products' complex": ["O -1.374 2.198 -0.063", "Si -0.703 1.373 -1.294", "O -1.033 -0.202 -1.348", "O 0.875 1.750 -1.172", "N -0.139 -1.749 0.675", "Si 1.231 -1.015 1.489", "F -1.284 1.951 -2.683", "H -2.320 2.095 0.119", "H -0.704 -0.798 -0.590", "H 1.518 1.291 -1.733", "H -0.967 -1.876 1.265", "H 2.319 -0.893 0.493", "H 0.799 0.323 1.954", "H 1.724 -1.796 2.653", "H 0.060 -2.652 0.236"]}, "run_times": ["search by a learned potential (OrbMol-v2) plus a model of solvation, 2 runs (13 to 15 atoms): 157 to 946 s each on 16 vCPUs (AMD EPYC, Intel Xeon).", "convergence of saddles, with the descents to their ends, by B3LYP-D4 in C-PCM water, in PySCF, 2 runs (15 atoms): 267 to 343 s each on 4 vCPUs (AMD EPYC).", "relaxation of the lowest candidates by B3LYP-D4 in C-PCM water, in PySCF, 7 runs (2 to 15 atoms): 12 to 276 s each on 4 vCPUs (AMD EPYC, Intel Xeon).", "vibrations by B3LYP-D4 in C-PCM water, in PySCF, 5 runs (15 atoms): 130 to 186 s each on 16 vCPUs (AMD EPYC, Intel Xeon).", "vibrations by B3LYP-D4 in C-PCM water, in PySCF, 4 runs (2 to 13 atoms): 7 to 272 s each on 4 vCPUs (AMD EPYC).", "search by a learned potential (OrbMol-v2) plus a model of solvation, 3 runs (2 to 8 atoms): 11 to 142 s each on 4 vCPUs (AMD EPYC).", "def2-TZVPD single points in PySCF, in four functionals in SMD water, and in ωB97M-V also in C-PCM and a vacuum, 9 runs (2 to 15 atoms): 11 to 256 s each on 4 vCPUs (AMD EPYC, Intel Xeon)."]}